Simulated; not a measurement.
{"material": "amorphous Ta₅₉Y₂₇Hf₇Zr₇ oxide", "family": "amorphous high-κ oxides", "design": {"base": "Ta", "second": "Zr", "second_percent": 7, "third": "Y", "third_percent": 27, "fourth": "Hf", "fourth_percent": 7, "nitrogen": 0}, "nominal_atomic_percent": {"Hf": 2.22, "O": 68.35, "Ta": 18.67, "Y": 8.54, "Zr": 2.22}, "method": "One cell of this glass, which learned potentials quenched from the melt and DFT then relaxed. One cell's values scatter about the glass's. Springs kept the hot anions from pairing. So fast a quench leaves more disorder than a real glass has, and the composition may really crystallise or unmix. VASP then calculated the cells in r²SCAN+rVV10 at one k-point, without spin. A cell counts as relaxed if no force is over 0.15 eV/Å. A learned potential proposes how the ions follow a strain or a field, and directions in which it slides are pinned. That can leave one cell's modulus a fifth too high. The moduli are Voigt's averages, an upper bound. Neighbours are counted within 1.32 times the cation's usual distance to its three nearest anions, and their means are over the cations. The mean bond length averages each kind of bond's median. The formation energy is from the elements' crystals and molecules, whose runs had their own cutoff and k-meshes, with no correction. The electrons' responses are plain r²SCAN's. The spectrum is of independent electrons on a finer mesh, with the empty bands raised by HSE06's shift. Tauc's line is fitted where α is 30,000 to 200,000 per cm, and no gap is given where it ends well below the cells' lowest transitions. The index is at 633 nm, from ε∞ in a finite field, with that spectrum's dispersion.", "check_against_measurements": {"summary": "Against measurements on dense films and bulk glasses of oxides and oxynitrides, this method's mean error, and its root-mean-square error in a change, were: density 1% low and 5% (45 cases); Young's modulus 18% low and 21% (29 cases); index 1% high and 3% (34 cases); dielectric constant κ 3% low and 37% (76 cases); Tauc gap 13% low and 23% (31 cases, and 1 with no value). Over amorphous materials of all sorts, they were 1% high and 2% for 50 bond lengths, and 1% high and 13% for 53 coordination numbers. No formation energy or thermal conductivity was compared.", "properties": {"density": {"bar": "met", "least_change_taken_as_resolved": "12%"}, "Young's modulus": {"bar": "missed, with an error in a change of 21% (23% among films), against a bar of 11% and 64% for predicting no change", "least_change_taken_as_resolved": "26%"}, "refractive index": {"bar": "missed, with an error in a change of 4.1% among films, against a bar of 3.5% and 19% for predicting no change", "least_change_taken_as_resolved": "7%"}, "dielectric constant κ": {"bar": "missed, with an error in a change of 37% (45% among films), against a bar of 15% and 90% for predicting no change", "least_change_taken_as_resolved": "57%"}, "Tauc gap": {"bar": "missed, with an error in a change of 23%, against a bar of 9% and 39% for predicting no change", "least_change_taken_as_resolved": "26%"}, "mean bond length": {"bar": "missed, with an error in a change of 2.7% among films, against a bar of 2% and 22% for predicting no change", "least_change_taken_as_resolved": "4%"}, "mean coordination number": {"bar": "missed, with an error in a change of 13% (15% among films), against a bar of 10% and 69% for predicting no change", "least_change_taken_as_resolved": "17%"}}}, "atoms_in_the_cell": {"Hf": 2, "O": 67, "Ta": 18, "Y": 8, "Zr": 3}, "density_g_per_cm3": 7.38, "youngs_modulus_gpa": 120.187, "mean_coordination": 6.387, "mean_bond_length_angstrom": 2.106, "formation_energy_ev_per_atom": -3.349, "static_dielectric_constant": 21.818, "refractive_index": 2.127, "tauc_gap_ev": 4.778, "bulk_modulus_gpa": 93.959, "shear_modulus_gpa": 46.7, "electronic_dielectric_constant": 4.356, "hse06_gap_between_levels_at_gamma_ev": 4.765, "failures": [], "structure_from_the_learned_potential": {"cubic_cell_side_angstrom": 10.95, "positions_angstrom": {"Hf": [[8.528, 0.74, 10.303], [9.025, 7.694, 1.118]], "O": [[6.861, 2.186, 10.438], [5.116, 2.969, 3.915], [10.032, 10.507, 9.547], [2.118, 5.494, 10.212], [9.301, 2.576, 0.012], [4.527, 10.844, 4.898], [8.896, 3.357, 6.218], [5.541, 8.858, 6.928], [4.879, 0.079, 8.656], [10.473, 5.372, 4.793], [8.815, 6.216, 6.393], [2.963, 1.293, 3.103], [2.936, 8.618, 3.659], [5.77, 4.456, 0.701], [8.738, 3.47, 2.483], [7.641, 1.664, 4.444], [4.669, 0.596, 0.406], [8.066, 9.111, 2.511], [10.528, 1.146, 2.372], [4.547, 6.398, 10.429], [9.601, 10.657, 4.657], [2.799, 3.446, 7.814], [2.189, 1.039, 8.977], [1.978, 6.255, 5.541], [3.181, 6.906, 8.033], [0.672, 3.609, 6.109], [1.074, 1.946, 0.746], [7.012, 0.322, 7.076], [0.988, 7.869, 9.352], [6.46, 4.405, 8.99], [6.867, 4.704, 4.326], [5.006, 5.969, 2.858], [4.314, 2.688, 9.737], [10.93, 0.84, 6.89], [8.557, 1.983, 8.588], [10.368, 9.221, 1.456], [0.368, 3.063, 8.729], [2.688, 7.553, 0.884], [2.621, 8.935, 6.183], [5.081, 7.188, 4.996], [10.678, 6.71, 1.188], [9.349, 7.685, 10.001], [0.846, 10.239, 3.223], [7.583, 7.775, 4.901], [7.08, 10.274, 10.084], [1.949, 5.792, 2.951], [0.577, 3.432, 3.175], [4.894, 2.206, 6.419], [8.412, 0.33, 1.379], [5.218, 5.099, 6.642], [8.503, 6.523, 2.84], [10.579, 8.111, 4.214], [6.847, 7.349, 0.937], [2.304, 10.533, 0.694], [2.285, 1.24, 5.804], [8.232, 5.206, 10.788], [5.479, 9.127, 3.145], [9.304, 4.672, 8.56], [0.382, 5.986, 7.672], [0.263, 4.261, 0.511], [3.03, 3.8, 4.766], [0.143, 8.717, 7.064], [6.234, 1.852, 2.026], [3.457, 3.298, 1.118], [3.482, 9.143, 9.691], [8.343, 9.063, 7.832], [6.698, 7.164, 8.98]], "Ta": [[3.489, 0.029, 9.926], [6.451, 6.101, 10.448], [2.777, 7.344, 9.955], [4.165, 8.919, 4.925], [9.25, 6.89, 4.533], [1.278, 2.202, 7.394], [1.38, 4.663, 4.336], [10.41, 3.026, 1.601], [3.9, 1.657, 4.864], [9.981, 8.892, 8.678], [1.613, 0.641, 2.021], [10.008, 4.681, 6.748], [7.121, 3.004, 3.4], [9.593, 10.411, 2.766], [6.42, 9.995, 8.151], [8.095, 3.569, 9.621], [5.186, 2.668, 0.534], [1.677, 7.281, 7.033]], "Y": [[10.767, 5.834, 10.025], [8.787, 1.212, 6.291], [3.556, 5.483, 1.356], [1.192, 7.976, 2.383], [0.769, 10.25, 5.498], [6.618, 6.903, 6.8], [6.333, 10.517, 1.571], [2.065, 3.256, 10.2]], "Zr": [[4.849, 4.934, 4.651], [6.459, 7.418, 3.164], [4.763, 3.499, 7.865]]}}, "structure_relaxed_by_dft": {"cubic_cell_side_angstrom": 10.846, "positions_angstrom": {"Hf": [[8.065, 0.734, 9.939], [8.917, 7.519, 1.132]], "O": [[6.448, 2.391, 9.823], [5.216, 3.039, 4.154], [9.717, 10.515, 9.396], [2.107, 5.518, 10.179], [8.722, 2.504, 0.185], [4.71, 10.733, 4.713], [8.845, 3.303, 6.125], [5.548, 8.883, 6.618], [4.877, 10.755, 8.602], [10.515, 5.224, 4.793], [8.864, 6.028, 6.407], [3.039, 1.317, 3.123], [2.805, 8.67, 3.736], [5.425, 4.57, 0.162], [8.867, 3.648, 2.744], [7.528, 1.685, 4.432], [4.909, 0.657, 0.522], [7.927, 8.884, 2.548], [10.191, 1.14, 2.123], [4.494, 6.765, 10.409], [9.415, 10.526, 4.52], [2.873, 3.266, 7.705], [2.021, 0.957, 8.813], [2.413, 5.923, 5.466], [3.171, 6.89, 8.061], [0.742, 3.353, 5.87], [0.894, 1.988, 0.571], [7.36, 0.258, 7.858], [0.879, 7.955, 9.408], [6.545, 4.784, 8.708], [6.827, 5.02, 4.469], [4.966, 5.695, 2.826], [3.955, 2.329, 9.721], [10.813, 0.731, 6.727], [8.62, 2.232, 8.556], [10.187, 9.104, 1.492], [0.315, 3.224, 8.266], [2.619, 7.59, 0.969], [2.699, 8.79, 6.158], [5.039, 7.001, 5.03], [10.627, 6.621, 1.183], [9.195, 7.687, 9.916], [0.816, 10.314, 3.098], [7.593, 7.646, 4.965], [6.887, 9.846, 10.094], [1.918, 5.65, 2.908], [0.768, 3.052, 2.938], [4.984, 1.957, 6.518], [7.976, 0.218, 1.269], [5.098, 4.818, 6.628], [8.551, 6.404, 2.91], [10.684, 7.968, 4.393], [6.718, 7.333, 0.968], [2.424, 10.814, 0.728], [2.403, 1.075, 5.79], [8.074, 5.343, 10.801], [5.38, 8.71, 3.157], [9.248, 4.782, 8.551], [0.512, 5.934, 7.522], [10.817, 4.175, 0.219], [2.962, 3.522, 4.652], [0.259, 8.588, 7.024], [6.399, 2.718, 1.945], [3.401, 3.277, 1.138], [3.345, 9.241, 9.746], [8.331, 8.805, 7.617], [6.435, 7.479, 8.781]], "Ta": [[3.524, 0.283, 9.871], [6.286, 6.214, 10.235], [2.676, 7.499, 9.922], [4.275, 8.838, 4.83], [9.268, 6.783, 4.648], [1.369, 1.976, 7.224], [1.329, 4.369, 4.156], [10.117, 2.981, 1.445], [4.014, 1.622, 4.822], [9.923, 8.861, 8.578], [1.545, 0.914, 2.057], [10.131, 4.432, 6.793], [7.178, 3.265, 3.617], [9.283, 10.351, 2.629], [6.368, 9.538, 8.181], [8.017, 3.735, 9.561], [5.111, 2.668, 0.553], [1.857, 7.124, 6.806]], "Y": [[10.688, 5.938, 9.878], [8.641, 1.128, 6.263], [3.486, 5.503, 1.274], [1.146, 7.963, 2.438], [0.794, 10.004, 5.335], [6.643, 6.534, 6.725], [6.186, 9.78, 1.347], [1.874, 3.308, 9.986]], "Zr": [[4.465, 4.975, 4.738], [6.49, 7.011, 3.274], [4.852, 3.238, 7.934]]}}, "run_times": ["melt and quench on the learned potential PET-MAD-S 1.6 (with VASP's single points, to correct its pressure), 6 runs (98 to 101 atoms): 5,513 to 7,797 s each on 4 vCPUs (AMD EPYC).", "r²SCAN+rVV10 relaxation in VASP, 6 runs (98 to 101 atoms): 656 to 3,181 s each on 16 vCPUs (AMD EPYC, Intel Xeon).", "r²SCAN response to a field in VASP, 4 runs (98 to 101 atoms): 1,035 to 2,970 s each on 16 vCPUs (AMD EPYC, Intel Xeon).", "r²SCAN+rVV10 force constants in VASP, 4 runs (98 to 101 atoms): 581 to 713 s each on 16 vCPUs (AMD EPYC).", "r²SCAN+rVV10 elastic constants in VASP, 6 runs (98 to 101 atoms): 1,069 to 1,803 s each on 16 vCPUs (AMD EPYC, Intel Xeon).", "HSE06 levels in VASP, 4 runs (98 to 101 atoms): 326 to 364 s each on 16 vCPUs (AMD EPYC).", "r²SCAN optical spectrum in VASP, 4 runs (98 to 101 atoms): 556 to 1,205 s each on 16 vCPUs (AMD EPYC, Intel Xeon)."]}